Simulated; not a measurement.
{"material": "amorphous As₃₁Si₁₃Se₅₆", "nominal_atomic_percent": {"As": 31.0, "Se": 56.0, "Si": 13.0}, "how_its_cells_were_made": "A learned potential (a NEP) cooled 6 melts of about 100 atoms (starting temperature 1200 K) at 0.7 K/ps, under 0.3 GPa, and another, PET-MAD, annealed them. VASP, in r²SCAN+rVV10 without spin, then relaxed each glass's atoms and volume at 0 K. The melts were cooled under a load, which was chosen to bring six trial glasses near their measured densities. So fast a quench leaves more disorder than a real glass has, and the composition may really crystallise or unmix.", "cell": "Number 6 of 6. One cell's values scatter about the glass's.", "atoms_in_the_cell": {"As": 32, "Se": 57, "Si": 13}, "structure": {"method": "A learned potential's quench, last relaxed in r²SCAN+rVV10 by our DFT code.", "cubic_cell_side_angstrom": 14.579, "positions_angstrom": {"As": [[4.24, 1.48, 1.21], [11.23, 5.69, 1.69], [9.13, 13.03, 2.16], [1.23, 8.09, 2.02], [9.54, 1.57, 8.64], [2.3, 3.12, 11.04], [1.55, 6.93, 13.59], [7.89, 10.83, 2.32], [13.26, 2.59, 2.21], [7.67, 10.54, 11.49], [2.23, 1.51, 2.68], [9.26, 3.06, 6.65], [1.63, 9.29, 14.4], [2.51, 3.91, 3.24], [0.98, 11.06, 5.85], [14.46, 0.64, 8.82], [0.66, 7.84, 11.37], [2.75, 7.61, 8.5], [11.65, 3.95, 9.66], [8.42, 12.87, 11.07], [4.18, 12.73, 2.89], [4.28, 7.09, 11.85], [8.16, 1.55, 3.51], [0.67, 0.26, 12.69], [9.06, 4.46, 1.9], [5.37, 10.75, 12.42], [13.52, 1.27, 11.07], [13.72, 3.81, 11.09], [4.35, 3.72, 4.86], [0.98, 3.71, 5.15], [3.78, 12.21, 0.5], [7.19, 2.26, 9.05]], "Se": [[11.34, 0.69, 0.51], [7.99, 6.42, 5.21], [0.56, 12.55, 11.95], [7.37, 7.5, 1.9], [3.95, 8.82, 10.23], [9.22, 13.92, 7.76], [10.17, 2.87, 3.35], [4.42, 7.47, 4.05], [12.49, 0.68, 7.36], [1.77, 13.33, 6.19], [12.74, 3.78, 13.41], [3.26, 10.19, 6.1], [5.85, 11.2, 3.6], [5.28, 8.58, 13.49], [12.31, 5.64, 8.06], [8.92, 13.99, 4.31], [10.53, 8.88, 9.05], [13.2, 0.53, 3.54], [13.9, 9.01, 8.25], [7.3, 2.09, 5.69], [11.63, 11.5, 6.34], [6.28, 13.91, 10.63], [7.07, 10.57, 9.15], [9.09, 3.53, 14.24], [4.63, 6.35, 7.65], [11.2, 0.74, 11.35], [2.33, 0.69, 10.99], [14.44, 13.12, 0.81], [7.28, 2.58, 11.45], [10.1, 5.21, 11.04], [3.84, 3.69, 12.94], [0.34, 2.93, 8.55], [5.66, 13.04, 6.87], [12.95, 7.11, 11.45], [13.87, 9.62, 13.86], [6.28, 5.92, 11.13], [12.21, 12.25, 9.67], [3.42, 12.1, 9.38], [14.49, 6.48, 0.78], [10.69, 6.83, 14.24], [8.78, 10.0, 4.41], [11.03, 7.54, 3.2], [5.58, 0.1, 2.6], [4.14, 3.13, 9.47], [5.87, 4.22, 3.03], [1.56, 6.05, 9.96], [8.58, 13.93, 13.25], [0.74, 2.33, 0.97], [13.52, 4.22, 3.96], [1.42, 6.04, 5.77], [8.06, 4.39, 8.24], [14.04, 9.46, 2.96], [11.5, 11.88, 13.22], [6.07, 11.9, 14.4], [0.77, 11.34, 3.48], [3.48, 14.4, 14.19], [11.29, 11.97, 2.5]], "Si": [[3.71, 5.93, 5.59], [3.54, 12.22, 7.1], [12.06, 10.41, 8.31], [8.82, 7.85, 3.64], [12.49, 13.78, 1.81], [5.38, 3.82, 11.29], [5.68, 12.39, 9.07], [13.75, 11.85, 13.62], [12.42, 7.57, 9.27], [10.72, 4.79, 13.2], [6.35, 6.37, 3.6], [10.85, 14.05, 13.24], [11.42, 13.29, 7.79]]}}, "density": {"method": "The volume that VASP's r²SCAN+rVV10 gave after the learned potential's quench.", "known_error": "It was about 4% under the measured density in 32 chalcogenide glasses and films.", "g_per_cm3": 3.89}, "thermal_conductivity": {"method": "Calculated by the harmonic theory of Allen and Feldman, in r²SCAN+rVV10 without spin, by our plane-wave PAW DFT code. That relaxed the cell's atoms again at its volume, to 0.003 eV/Å, and found its force constants by perturbation theory, at 300 eV and Γ. They were interpolated to 4×4×4 wavevectors, with the long-ranged forces of the Born charges. A mode's diffusivity sums its couplings to the others by the heat flux, and we gave that sum's delta function a Gaussian's standard deviation of 0.43 meV, which is four spacings of the lower half of the modes. The modes have Bose–Einstein statistics, and the structure is frozen at every temperature. Anharmonicity, the long free paths of sound waves, any electrons' heat and a film's interfaces are left out.", "known_error": "It usually reads low, and it failed its check on changes. For about 35 chalcogenide glasses and films at room temperature, it gave a median of about 0.75 of the measured value, and 0.6 to 1.15 for eight in ten. Most bulk selenides read about 0.7, as did Ge₂Sb₂Te₅, the best-measured film, while one laboratory's films and two Te-rich glasses mostly read high. It followed the changes among bulk Ge–Ga–Se glasses, but among like tellurides it did worse than assuming none. Other temperatures are unchecked, and many such glasses soften or crystallise below 600 K.", "at_300_k_w_per_m_k": 0.142, "along_x_y_and_z_at_300_k_w_per_m_k": [0.133, 0.158, 0.136], "by_temperature_w_per_m_k": {"100 K": 0.126, "150 K": 0.135, "200 K": 0.139, "250 K": 0.141, "300 K": 0.142, "400 K": 0.144, "500 K": 0.144, "600 K": 0.145}}, "dielectric_response": {"method": "Perturbation theory in r²SCAN+rVV10 by our DFT code, on one shifted k-point, with the ions' part from the harmonic modes at Γ. One soft mode can dominate that part in a cell.", "known_error": "These weren't checked against measurements, and defect levels in a quenched cell's gap can inflate them. In 99 chalcogenide cells the electronic constant was a median 6% above that of a method in VASP, and the static one 9%.", "electronic_dielectric_constant": 6.53, "static_dielectric_constant": 8.92, "mean_born_charges_e": {"As": 1.11, "Se": -1.17, "Si": 2.39}}, "run_times": ["r²SCAN+rVV10 relaxation, perturbation theory with a field and Allen–Feldman sums in our DFT code (102 atoms): 1,189 s on 16 vCPUs (AMD EPYC)."]}